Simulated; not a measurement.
{"formula": "Li4OsH6", "space_group": "R-3c", "property": "orbital make-up of the electronic states", "method": {"name": "r²SCAN, with Löwdin's projections of the states", "program": "our DFT code", "known_error": "In our tests on 61 crystals, our DFT code and VASP agreed within 0.05 eV on a centre and 1 point on a share nine times in ten, but another choice of orbitals often changes a share by 10 to 60% of itself, and typically moves a centre by 0.1 eV, or by 0.3 for an early metal's d and 0.7 for a metal's p."}, "notes": ["Our DFT code projects the states on free atoms' orbitals, made orthogonal by Löwdin's method, and our own script averages over energy, so counts and shares are approximate.", "A shell's centre is the mean energy of the middle 80% of its filled states, over all its element's atoms, and its marks are the means around their 10% and 90% points. Its count includes its share of the bonds, so a formally empty shell has one too.", "Energies are from the valence-band top, and states are counted down to −12 eV. A shell may have gaps between its marks, so its centre is a mean and needn't be a level. Weight in a distant band can pull a mark far out, and the centre too.", "The shares of the highest filled and the lowest empty state are means over any states that are degenerate with them. Those within 0.3 eV can differ, since a flatter band nearby can outweigh that state.", "The rest of the states lies in shells that aren't named, such as most elements' outer s, or in no orbital, as between the atoms. Most metals' empty p shells aren't projected on, so their neighbours' counts and shares take in part of that weight.", "These states are calculated without spin–orbit coupling, which would split Os 5d.", "The remaining notes are on the crystal's structure and ground state.", "The gap in r²SCAN is typically 20 to 30% too narrow, by our tests.", "With spin–orbit coupling a gap in r²SCAN is usually too narrow, so it needn't be nearer the real one than the gap without."], "values": {"filled_shells": {"Os 5d": {"electrons_per_atom": 7.6, "centre_eV": -1.07, "lower_mark_eV": -4.5, "upper_mark_eV": -0.1}, "H 1s": {"electrons_per_atom": 1.3, "centre_eV": -3.36, "lower_mark_eV": -5.9, "upper_mark_eV": -1.9}}, "shares_within_0.3_eV_of_the_valence_band_top_percent": {"Os 5d": 93, "H 1s": 2, "the rest": 6}, "shares_within_0.3_eV_of_the_conduction_band_bottom_percent": {"Os 5d": 39, "H 1s": 23, "the rest": 38}, "shares_of_the_highest_filled_state_percent": {"Os 5d": 96, "the rest": 4}, "shares_of_the_lowest_empty_state_percent": {"Os 5d": 43, "H 1s": 21, "the rest": 36}}, "structure": {"cell": {"a": 8.201, "c": 10.082}, "sites": [["Li", "6a", 0, 0, 0.25], ["Li", "18e", 0.4022, 0, 0.25], ["Os", "6b", 0, 0, 0], ["H", "36f", 0.0461, 0.1892, 0.4015]], "relaxed_in": "r²SCAN", "starting_structure": "a calculated one from the Materials Project"}, "ground_state": {"method": "r²SCAN", "program": "our DFT code", "energy_above_hull_meV_per_atom": 0, "magnetic_order": "none"}, "run_times": {"this_property": ["Our DFT code, r²SCAN single point with density of states (22 atoms, 5×5×5 k-mesh, 10×10×10 k-mesh for the density of states): 11 s on 16 vCPUs (AMD EPYC)."]}}